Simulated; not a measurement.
{"formula": "CsCdZnF6", "space_group": "Imma", "property": "plasma frequency and Fermi velocity", "method": {"name": "r²SCAN", "program": "The DFT code and BoltzTraP2 26.3.1", "known_error": "In our tests on 28 metals, its plasma frequencies missed the measured ones by 13% in the median and were mostly too high, most of all in the magnets Fe and FeSn, at 1.7 and 2.6 times the measured."}, "notes": ["BoltzTraP2 interpolated the bands from 280 irreducible k-points. The sums over the Fermi surface are at 300 K, without spin–orbit coupling. The plasma frequency is Drude's, unscreened. All electrons are taken to have one mean free path λ, which isn't calculated. Correlations that make electrons heavier are left out.", "These are the figures of the magnetic order that is given, and can change much with that order.", "The remaining notes are on the crystal's structure and ground state.", "Without a U, r²SCAN can turn an insulating oxide or halide with moments into a metal.", "r²SCAN can give a metal moments that are too large, or that the real one lacks, and can choose the wrong order."], "caution": "Some of these results are doubtful; see the notes after them.", "values": {"plasma_frequency_eV": 1.25, "rms_fermi_velocity_1e5_m_per_s": 1.98, "resistivity_times_mean_free_path_1e-16_ohm_m2": 70.9, "lowest_plasma_frequency_eV": 1.09, "highest_plasma_frequency_eV": 1.49, "resistivity_times_mean_free_path_along_best_axis_1e-16_ohm_m2": 58.2, "resistivity_times_mean_free_path_along_worst_axis_1e-16_ohm_m2": 92.3, "spin_polarisation_of_current_percent": -100}, "structure": {"cell": {"a": 7.63, "b": 7.676, "c": 10.411}, "sites": [["Cs", "4e", 0, 0.25, 0.601], ["Cd", "4a", 0, 0, 0], ["Zn", "4c", 0.25, 0.25, 0.25], ["F", "4e", 0, 0.25, 0.2834], ["F", "4e", 0, 0.25, 0.9033], ["F", "16j", 0.2257, 0.0721, 0.1205]], "relaxed_in": "r²SCAN", "starting_structure": "a calculated one from the Alexandria database"}, "ground_state": {"method": "r²SCAN", "program": "dft", "energy_above_hull_meV_per_atom": 22, "magnetic_order": "ferromagnetic"}, "notes_on_the_results": {"notes": ["The plasma frequency is 1.49 eV along a, 1.15 along c and 1.09 along b, with a root mean square of 1.25.", "The resistivity times λ is 58.2 × 10⁻¹⁶ Ω m² along a, 70.0 along b and 92.3 along c, with a harmonic mean of 70.9.", "The mean plasma frequency is 0.02 eV for the majority spin and 1.25 eV for the minority spin, which add in squares. In these sums the two spins have 0.00 and 0.26 states per eV and atom. With one relaxation time, the current's spin polarisation is 100%, in favour of the minority spin.", "In this method it has few carriers, whose number rests on a slight overlap of the bands, so these figures are only rough."]}, "run_times": {"this_property": ["r²SCAN single point with band energies, 5 runs (18 atoms, 384 k-points, spin-polarised): from 52 s (bands at 46 k-points) to 2.8 min (bands at 320 k-points) on 16 vCPUs (Intel Xeon), summing to 8.2 min.", "BoltzTraP2, band interpolation and Boltzmann transport, 3 runs (18 atoms, 8 bands): from 2 s (46 irreducible k-points) to 3 s (280 irreducible k-points) on 4 vCPUs, summing to 7 s.", "Together these used 2.2 vCPU-hours."]}}